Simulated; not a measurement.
{"material": "Pd₂As on 3C-SiC(001)", "family": "contacts to silicon carbide", "design": {"semiconductor": "3C-SiC", "face": "(001)", "contact": "Pd2As"}, "name": "Pd₂As on 3C-SiC(001)", "semiconductor": "3C-SiC", "semiconductor_face": "(001)", "contact": "Pd2As", "contact_structure": "relaxed from COD 9012381", "contact_space_group": "Cmc2_1", "spin": "none, so any magnetic order is left out", "terminating_element": null, "segregated_element": null, "method": "Periodic cells of alternating semiconductor and contact, each with two interfaces and its own orientation of the contact, which takes the strain. The learned potential PET-MAD chose each cell's endings and arrangement. Our DFT code then relaxed all but the semiconductor's middle in r²SCAN (PAW, 480 eV). A barrier joins r²SCAN's Fermi level to the bulk's HSE06 band edges through the electrostatic potential in that middle, with spin–orbit coupling in the valence edge. It and the interface energy are means of the cell's two interfaces. The interface energy is against the bulk semiconductor and the strained contact, whose strain energy is the learned potential's, at the chemical potentials given, which are in the middle of any range that is left free, and against the pure element for any added atoms. That with no reservoir has each cell at the potentials that favour it least, of those that the two crystals allow. A relaxation has settled once its forces are under 0.12 eV/Å and the next step promises under 0.03 eV, or once they are under 0.35 eV/Å and two steps have gained under 0.03 eV.", "check_against_measurements": {"summary": "This method failed its comparison with measurements on such contacts. Against 8 published barriers of cleanly laid or reacted contacts on bare 6H-SiC, it was 0.39 eV off (root mean square), and 0.18 eV too high on average. Seven more, on oxygen-covered 3C-SiC, were 0.71 eV too low. Over all 15, the difference between two contacts was 0.51 eV off, which is worse than the 0.41 eV of predicting none, and had the right sign in only 12 of 23 pairs that differ by 0.2 eV or more. Most compounds, and interface energies, are unchecked. The calculated gaps are 0.11 to 0.14 eV under the measured ones in Hara's thesis (Kyoto University). So these values are this method's, and aren't known to be a real contact's.", "properties": {}}, "notes": ["arsenic's chemical potential is against its layers as r²SCAN relaxed them, which lie much further apart than in grey arsenic", "every interface is clean and at 0 K; the search lets the outer 3 to 4 Å of each crystal mix, which for a reactive metal can take up most or all of the contact, as that may be only 11 Å thick", "the search is short and can miss the lowest arrangement, and the barriers have no image lowering or band bending", "the k-mesh is shifted to leave out the zone's centre, so states at a band's very edge aren't sampled; a negative barrier means that the Fermi level lies in the band, and its size is rough", "VASP supplied the band edges' small steps from the k-mesh to the true extrema, and the spin–orbit shift"], "electron_barrier_eV": 0.8, "hole_barrier_eV": 1.42, "hse06_band_gap_eV": 2.22, "interface_energy_J_per_m2": 0.82, "interface_energy_with_no_reservoir_J_per_m2": 1.35, "values_are": "means over the cells", "cells_without_a_result": 0, "barrier_standard_error_eV": 0.14, "barrier_standard_error_is": "from the 0.27 eV by which such a contact's cells usually scatter", "chemical_potentials_against_the_elements_eV": {"Si": -0.36, "C": -0.36, "Pd": -0.28, "As": -0.57}, "cells": [{"contact_face": "(010)", "contact_strains_percent": [4.8, 1.5], "area_angstrom2": 47.4, "formula": "C45As12Pd32Si51", "electron_barrier_eV": 0.74, "hole_barrier_eV": 1.48, "interface_energy_J_per_m2": 0.72, "rough_electron_barriers_at_the_semiconductors_upper_and_lower_faces_from_the_field_in_its_middle_eV": [0.8, 0.67], "k_mesh": [4, 4, 1], "largest_force_eV_per_angstrom": 0.084, "relaxation_settled": true, "thickest_mixed_layer_angstrom": 0.6, "contact_atoms": 44, "contact_atoms_over_3.6_angstrom_from_the_semiconductors": 28, "structure_from_the_learned_potential": {"lattice_angstrom": [[3.079, 6.157, 0.0], [-6.157, 3.079, 0.0], [-2.634, -1.935, 36.846]], "species": ["Pd", "Pd", "Pd", "Pd", "As", "As", "Pd", "Si", "Pd", "Pd", "Pd", "Pd", "Pd", "Si", "Si", "Si", "Si", "Si", "C", "C", "C", "C", "C", "Si", "Si", "Si", "Si", "Si", "C", "C", "C", "C", "C", "Si", "Si", "Si", "Si", "Si", "C", "C", "C", "C", "C", "Si", "Si", "Si", "Si", "Si", "C", "C", "C", "C", "C", "Si", "Si", "Si", "Si", "Si", "C", "C", "C", "C", "C", "Si", "Si", "Si", "Si", "Si", "C", "C", "C", "C", "C", "Si", "Si", "Si", "Si", "Si", "C", "C", "C", "C", "C", "Si", "Si", "Si", "Si", "Si", "C", "C", "C", "C", "C", "Si", "Si", "Si", "Si", "Si", "C", "C", "C", "C", "C", "Si", "Si", "Si", "Si", "Si", "Pd", "Pd", "Pd", "Pd", "Pd", "Pd", "As", "As", "Pd", "Pd", "Pd", "Pd", "As", "As", "Pd", "Pd", "Pd", "Pd", "Pd", "Pd", "As", "As", "As", "As", "Pd", "Pd", "Pd", "Pd", "Pd", "Pd", "As", "As"], "cartesian_positions_angstrom": [[0.008, 6.006, -15.676], [2.173, 4.579, -14.677], [-4.661, 4.824, -14.655], [-1.286, 3.225, -14.37], [-1.432, 8.448, -14.176], [-1.427, 0.74, -14.076], [-1.914, 6.024, -13.721], [-4.219, 6.184, -12.728], [0.063, 4.648, -12.191], [0.039, 7.53, -12.168], [-0.042, 1.723, -12.163], [-3.185, 4.145, -12.119], [-2.991, 8.11, -12.08], [-1.553, 4.601, -10.444], [1.554, 4.659, -10.366], [-1.482, 7.708, -10.346], [-1.559, 1.543, -10.344], [-4.668, 4.602, -10.347], [-1.549, 6.14, -9.298], [-4.612, 6.171, -9.285], [-1.539, 3.095, -9.272], [1.537, 6.166, -9.24], [-4.618, 3.083, -9.233], [-3.077, 6.162, -8.187], [-0.0, 3.085, -8.183], [-0.012, 6.154, -8.178], [-3.071, 3.093, -8.165], [3.077, 6.157, -8.156], [-0.005, 7.698, -7.092], [0.0, 1.547, -7.084], [-0.002, 4.618, -7.087], [-3.079, 7.692, -7.08], [-3.076, 4.632, -7.084], [-1.543, 1.543, -5.995], [-4.616, 4.622, -5.991], [1.537, 4.619, -5.99], [-1.538, 7.697, -5.99], [-1.539, 4.619, -5.991], [-4.619, 3.081, -4.904], [1.539, 3.08, -4.902], [1.54, 6.161, -4.906], [-1.54, 3.08, -4.903], [-1.539, 6.157, -4.902], [0.0, 6.157, -3.81], [-3.079, 3.079, -3.81], [-3.079, 6.157, -3.81], [0.0, 0.0, -3.81], [0.0, 3.079, -3.81], [-3.079, 1.539, -2.721], [-3.079, 4.618, -2.721], [-3.079, 7.696, -2.721], [0.0, 1.539, -2.721], [0.0, 4.618, -2.721], [1.539, 4.618, -1.633], [-1.539, 1.539, -1.633], [-1.539, 4.618, -1.633], [-1.539, 7.696, -1.633], [-4.618, 4.618, -1.633], [1.539, 6.157, -0.544], [-1.539, 3.079, -0.544], [-1.539, 6.157, -0.544], [-4.618, 3.079, -0.544], [1.539, 3.079, -0.544], [-3.079, 6.157, 0.544], [0.0, 0.0, 0.544], [0.0, 3.079, 0.544], [0.0, 6.157, 0.544], [-3.079, 3.079, 0.544], [-3.079, 7.696, 1.633], [0.0, 1.539, 1.633], [0.0, 4.618, 1.633], [-3.079, 1.539, 1.633], [-3.079, 4.618, 1.633], [-1.539, 4.618, 2.721], [-1.539, 7.696, 2.721], [-4.618, 4.618, 2.721], [1.539, 4.618, 2.721], [-1.539, 1.539, 2.721], [-1.539, 6.157, 3.81], [-4.618, 3.079, 3.81], [1.539, 3.079, 3.81], [1.539, 6.157, 3.81], [-1.539, 3.079, 3.81], [-0.001, 3.077, 4.901], [-0.001, 6.155, 4.899], [-3.079, 3.077, 4.902], [-3.078, 6.154, 4.899], [0.003, -0.006, 4.898], [-3.076, 7.691, 5.992], [0.005, 1.533, 5.988], [-0.004, 7.694, 5.992], [-3.077, 4.616, 5.997], [-0.002, 4.618, 5.995], [-1.538, 1.535, 7.067], [1.54, 4.606, 7.075], [-1.541, 7.684, 7.088], [-4.615, 4.611, 7.086], [-1.538, 4.631, 7.093], [1.528, 6.152, 8.146], [-1.523, 3.078, 8.15], [-4.61, 6.149, 8.171], [-4.617, 3.061, 8.178], [-1.551, 6.169, 8.214], [0.013, 3.046, 9.269], [-0.026, -0.005, 9.242], [-3.051, 3.045, 9.243], [0.009, 6.164, 9.299], [-3.105, 6.153, 9.338], [0.157, 1.481, 11.022], [-0.125, 4.568, 10.994], [-3.067, 4.524, 11.039], [-3.479, 7.775, 11.024], [-2.686, 1.568, 11.038], [-1.585, 6.396, 12.51], [-4.545, 2.745, 12.375], [-1.315, 1.055, 13.029], [-1.352, 3.571, 13.29], [-4.637, 5.955, 12.947], [-3.314, 8.26, 14.037], [0.095, 6.55, 14.624], [0.605, 4.056, 14.861], [-2.699, 5.525, 14.456], [-0.297, 1.654, 15.205], [-3.851, 3.256, 14.767], [-1.51, 4.208, 16.25], [-4.21, 5.634, 16.586], [1.572, 5.464, 16.72], [-1.913, 7.193, 16.338], [-2.429, 1.807, 16.726], [-5.368, 3.392, 17.11], [1.103, 4.031, 18.773], [-2.101, 5.525, 18.41], [-1.245, 3.083, 18.82], [-4.439, 4.696, 19.171], [2.37, 6.264, 19.236], [-0.883, 7.972, 18.822], [-0.303, 5.513, 20.329], [-3.0, 6.84, 20.454], [-2.18, 1.594, 20.621], [-5.025, 2.991, 20.974]]}, "structure_relaxed_in_r2scan": {"lattice_angstrom": [[3.079, 6.157, 0.0], [-6.157, 3.079, 0.0], [-2.68, -1.965, 36.895]], "species": ["Pd", "Pd", "Pd", "Pd", "As", "As", "Pd", "Si", "Pd", "Pd", "Pd", "Pd", "Pd", "Si", "Si", "Si", "Si", "Si", "C", "C", "C", "C", "C", "Si", "Si", "Si", "Si", "Si", "C", "C", "C", "C", "C", "Si", "Si", "Si", "Si", "Si", "C", "C", "C", "C", "C", "Si", "Si", "Si", "Si", "Si", "C", "C", "C", "C", "C", "Si", "Si", "Si", "Si", "Si", "C", "C", "C", "C", "C", "Si", "Si", "Si", "Si", "Si", "C", "C", "C", "C", "C", "Si", "Si", "Si", "Si", "Si", "C", "C", "C", "C", "C", "Si", "Si", "Si", "Si", "Si", "C", "C", "C", "C", "C", "Si", "Si", "Si", "Si", "Si", "C", "C", "C", "C", "C", "Si", "Si", "Si", "Si", "Si", "Pd", "Pd", "Pd", "Pd", "Pd", "Pd", "As", "As", "Pd", "Pd", "Pd", "Pd", "As", "As", "Pd", "Pd", "Pd", "Pd", "Pd", "Pd", "As", "As", "As", "As", "Pd", "Pd", "Pd", "Pd", "Pd", "Pd", "As", "As"], "cartesian_positions_angstrom": [[-0.001, 6.061, -15.8], [2.019, 4.644, -14.587], [-4.643, 4.822, -14.669], [-1.228, 3.283, -14.419], [-1.461, 8.497, -14.135], [-1.507, 0.842, -14.132], [-1.959, 6.047, -13.832], [-4.246, 6.16, -12.713], [0.056, 4.637, -12.203], [0.036, 7.542, -12.198], [-0.072, 1.687, -12.195], [-3.164, 4.181, -12.106], [-2.942, 8.034, -12.08], [-1.531, 4.594, -10.41], [1.553, 4.644, -10.36], [-1.447, 7.697, -10.315], [-1.555, 1.538, -10.333], [-4.689, 4.594, -10.341], [-1.542, 6.135, -9.276], [-4.61, 6.159, -9.274], [-1.535, 3.085, -9.254], [1.54, 6.157, -9.234], [-4.617, 3.076, -9.22], [-3.076, 6.151, -8.177], [0.005, 3.082, -8.174], [-0.004, 6.146, -8.167], [-3.07, 3.089, -8.157], [3.078, 6.15, -8.149], [-0.002, 7.694, -7.081], [0.002, 1.542, -7.077], [0.001, 4.614, -7.076], [-3.077, 7.686, -7.075], [-3.075, 4.623, -7.073], [-1.54, 1.539, -5.99], [-4.617, 4.619, -5.988], [1.541, 4.614, -5.987], [-1.538, 7.695, -5.988], [-1.538, 4.618, -5.986], [-4.618, 3.078, -4.9], [1.539, 3.078, -4.897], [1.54, 6.156, -4.901], [-1.54, 3.078, -4.9], [-1.537, 6.157, -4.898], [0.0, 6.157, -3.81], [-3.079, 3.079, -3.81], [-3.079, 6.157, -3.81], [0.0, 0.0, -3.81], [0.0, 3.079, -3.81], [-3.079, 1.539, -2.721], [-3.079, 4.618, -2.721], [-3.079, 7.696, -2.721], [0.0, 1.539, -2.721], [0.0, 4.618, -2.721], [1.539, 4.618, -1.633], [-1.539, 1.539, -1.633], [-1.539, 4.618, -1.633], [-1.539, 7.696, -1.633], [-4.618, 4.618, -1.633], [1.539, 6.157, -0.544], [-1.539, 3.079, -0.544], [-1.539, 6.157, -0.544], [-4.618, 3.079, -0.544], [1.539, 3.079, -0.544], [-3.079, 6.157, 0.544], [0.0, 0.0, 0.544], [0.0, 3.079, 0.544], [0.0, 6.157, 0.544], [-3.079, 3.079, 0.544], [-3.079, 7.696, 1.633], [0.0, 1.539, 1.633], [0.0, 4.618, 1.633], [-3.079, 1.539, 1.633], [-3.079, 4.618, 1.633], [-1.539, 4.618, 2.721], [-1.539, 7.696, 2.721], [-4.618, 4.618, 2.721], [1.539, 4.618, 2.721], [-1.539, 1.539, 2.721], [-1.539, 6.157, 3.81], [-4.618, 3.079, 3.81], [1.539, 3.079, 3.81], [1.539, 6.157, 3.81], [-1.539, 3.079, 3.81], [-0.001, 3.079, 4.902], [0.0, 6.155, 4.899], [-3.079, 3.079, 4.902], [-3.078, 6.155, 4.901], [0.002, -0.003, 4.9], [-3.076, 7.692, 5.988], [0.009, 1.535, 5.988], [-0.007, 7.694, 5.986], [-3.076, 4.617, 5.994], [-0.003, 4.62, 5.991], [-1.54, 1.536, 7.06], [1.54, 4.608, 7.075], [-1.543, 7.684, 7.088], [-4.61, 4.613, 7.089], [-1.539, 4.632, 7.093], [1.526, 6.153, 8.134], [-1.527, 3.08, 8.138], [-4.602, 6.15, 8.168], [-4.614, 3.062, 8.182], [-1.554, 6.166, 8.212], [0.01, 3.046, 9.241], [-0.03, 0.004, 9.231], [-3.048, 3.03, 9.235], [0.011, 6.171, 9.28], [-3.102, 6.179, 9.35], [0.142, 1.508, 11.022], [-0.116, 4.555, 10.978], [-3.011, 4.505, 11.068], [-3.506, 7.814, 11.076], [-2.67, 1.556, 11.046], [-1.547, 6.393, 12.512], [-4.554, 2.721, 12.253], [-1.303, 1.024, 13.001], [-1.3, 3.548, 13.29], [-4.617, 5.886, 12.99], [-3.316, 8.221, 14.033], [0.134, 6.549, 14.634], [0.598, 4.034, 14.877], [-2.621, 5.544, 14.451], [-0.288, 1.639, 15.202], [-3.875, 3.288, 14.598], [-1.558, 4.171, 16.25], [-4.12, 5.588, 16.508], [1.623, 5.451, 16.705], [-1.873, 7.233, 16.355], [-2.44, 1.794, 16.72], [-5.373, 3.429, 17.109], [1.07, 4.087, 18.776], [-2.179, 5.518, 18.437], [-1.221, 3.123, 18.833], [-4.55, 4.779, 19.145], [2.312, 6.272, 19.243], [-0.916, 8.086, 18.855], [-0.338, 5.566, 20.341], [-3.049, 6.838, 20.509], [-2.188, 1.604, 20.622], [-5.065, 2.99, 20.939]]}}, {"contact_face": "(001)", "contact_strains_percent": [6.3, -6.4], "area_angstrom2": 56.9, "formula": "C54As16Pd36Si60", "electron_barrier_eV": 0.86, "hole_barrier_eV": 1.36, "interface_energy_J_per_m2": 0.82, "rough_electron_barriers_at_the_semiconductors_upper_and_lower_faces_from_the_field_in_its_middle_eV": [0.74, 0.97], "k_mesh": [4, 4, 1], "largest_force_eV_per_angstrom": 0.076, "relaxation_settled": true, "thickest_mixed_layer_angstrom": 0.0, "contact_atoms": 52, "contact_atoms_over_3.6_angstrom_from_the_semiconductors": 39, "structure_from_the_learned_potential": {"lattice_angstrom": [[6.157, 3.079, 0.0], [-6.157, 6.157, 0.0], [-0.388, -0.459, 36.507]], "species": ["Pd", "Pd", "As", "As", "As", "As", "Pd", "Pd", "Pd", "Pd", "Pd", "Pd", "Si", "Si", "Si", "Si", "Si", "Si", "C", "C", "C", "C", "C", "C", "Si", "Si", "Si", "Si", "Si", "Si", "C", "C", "C", "C", "C", "C", "Si", "Si", "Si", "Si", "Si", "Si", "C", "C", "C", "C", "C", "C", "Si", "Si", "Si", "Si", "Si", "Si", "C", "C", "C", "C", "C", "C", "Si", "Si", "Si", "Si", "Si", "Si", "C", "C", "C", "C", "C", "C", "Si", "Si", "Si", "Si", "Si", "Si", "C", "C", "C", "C", "C", "C", "Si", "Si", "Si", "Si", "Si", "Si", "C", "C", "C", "C", "C", "C", "Si", "Si", "Si", "Si", "Si", "Si", "C", "C", "C", "C", "C", "C", "Si", "Si", "Si", "Si", "Si", "Si", "C", "C", "C", "C", "C", "C", "Si", "Si", "Si", "Si", "Si", "Si", "Pd", "Pd", "Pd", "Pd", "Pd", "Pd", "As", "As", "As", "As", "Pd", "Pd", "Pd", "Pd", "Pd", "Pd", "Pd", "Pd", "As", "As", "As", "As", "Pd", "Pd", "Pd", "Pd", "Pd", "Pd", "Pd", "Pd", "As", "As", "As", "As", "Pd", "Pd", "Pd", "Pd", "Pd", "Pd"], "cartesian_positions_angstrom": [[-0.823, 5.33, -14.756], [1.997, 6.925, -14.692], [1.565, 4.515, -14.155], [-1.708, 7.546, -14.163], [-1.582, 3.08, -13.722], [-4.733, 6.202, -13.618], [-0.01, 1.645, -12.182], [0.033, 7.552, -12.18], [-3.031, 4.657, -12.166], [0.002, 4.598, -12.129], [3.082, 4.644, -12.119], [3.027, 1.602, -12.106], [-4.596, 4.611, -10.389], [-1.533, 7.702, -10.4], [-1.519, 1.549, -10.357], [-1.538, 4.629, -10.35], [1.533, 4.609, -10.355], [1.502, 1.557, -10.344], [4.628, 3.077, -9.275], [-4.626, 6.153, -9.274], [1.548, 6.161, -9.267], [-1.543, 6.173, -9.268], [-1.541, 3.087, -9.249], [1.53, 3.085, -9.239], [3.083, 3.08, -8.178], [-3.083, 6.162, -8.18], [0.001, 6.165, -8.178], [-3.078, 3.082, -8.168], [0.001, 9.234, -8.174], [-0.005, 3.087, -8.159], [-3.079, 7.699, -7.087], [3.08, 4.618, -7.084], [-3.08, 4.625, -7.084], [-0.002, 1.539, -7.083], [0.001, 7.698, -7.083], [-0.002, 4.629, -7.081], [1.539, 1.541, -5.993], [-1.54, 1.54, -5.99], [1.54, 4.62, -5.991], [-1.54, 7.697, -5.992], [-1.541, 4.622, -5.99], [1.54, 7.699, -5.99], [-1.54, 3.08, -4.901], [-1.54, 6.16, -4.899], [-4.618, 6.16, -4.9], [1.539, 3.08, -4.901], [1.54, 6.159, -4.9], [4.617, 3.079, -4.9], [0.0, 9.236, -3.81], [0.0, 3.079, -3.81], [3.079, 6.157, -3.81], [-3.079, 6.157, -3.81], [3.079, 3.079, -3.81], [0.0, 6.157, -3.81], [0.0, 1.539, -2.721], [0.0, 4.618, -2.721], [-3.079, 4.618, -2.721], [3.079, 1.539, -2.721], [3.079, 4.618, -2.721], [0.0, 7.696, -2.721], [1.539, 7.696, -1.633], [1.539, 1.539, -1.633], [4.618, 4.618, -1.633], [-1.539, 4.618, -1.633], [-1.539, 7.696, -1.633], [1.539, 4.618, -1.633], [-4.618, 6.157, -0.544], [1.539, 3.079, -0.544], [-1.539, 3.079, -0.544], [-1.539, 6.157, -0.544], [4.618, 3.079, -0.544], [1.539, 6.157, -0.544], [3.079, 6.157, 0.544], [-3.079, 6.157, 0.544], [0.0, 9.236, 0.544], [0.0, 3.079, 0.544], [0.0, 6.157, 0.544], [3.079, 3.079, 0.544], [-3.079, 4.618, 1.633], [3.079, 1.539, 1.633], [0.0, 1.539, 1.633], [0.0, 4.618, 1.633], [0.0, 7.696, 1.633], [3.079, 4.618, 1.633], [4.618, 4.618, 2.721], [-1.539, 4.618, 2.721], [1.539, 7.696, 2.721], [1.539, 1.539, 2.721], [1.539, 4.618, 2.721], [-1.539, 7.696, 2.721], [-1.539, 3.079, 3.81], [-1.539, 6.157, 3.81], [-4.618, 6.157, 3.81], [1.539, 3.079, 3.81], [1.539, 6.157, 3.81], [4.618, 3.079, 3.81], [0.002, 9.234, 4.898], [0.001, 3.073, 4.898], [3.076, 6.156, 4.902], [-3.079, 6.158, 4.898], [3.077, 3.076, 4.898], [0.003, 6.155, 4.903], [3.076, 4.612, 5.993], [-3.083, 4.622, 5.994], [0.003, 4.608, 5.992], [3.075, 1.539, 5.993], [0.004, 1.534, 5.992], [0.004, 7.699, 5.995], [-1.539, 4.614, 7.074], [1.54, 4.602, 7.085], [-1.538, 7.696, 7.074], [4.619, 4.613, 7.075], [1.539, 1.533, 7.088], [-4.617, 4.624, 7.091], [1.539, 6.15, 8.155], [-1.535, 6.156, 8.153], [-1.545, 3.072, 8.157], [1.539, 3.053, 8.195], [4.621, 3.077, 8.167], [-4.615, 6.172, 8.206], [-0.02, 3.106, 9.281], [0.002, 6.153, 9.252], [3.077, 6.133, 9.255], [-3.051, 6.131, 9.283], [3.093, 3.064, 9.279], [-0.014, 0.009, 9.303], [-0.09, 4.66, 11.038], [-2.577, 7.678, 11.033], [2.875, 4.574, 11.034], [0.201, 7.684, 11.018], [-0.484, 1.58, 11.044], [-3.019, 4.569, 11.022], [1.533, 1.695, 12.397], [4.408, 3.374, 12.89], [1.6, 6.214, 12.629], [-1.577, 5.482, 12.932], [-1.999, 2.95, 13.245], [0.988, 3.845, 13.512], [-0.512, 7.551, 13.857], [-4.012, 5.68, 13.494], [0.032, 1.209, 14.406], [2.982, 2.213, 14.54], [1.796, 6.24, 15.132], [-1.01, 4.845, 15.252], [-1.903, 2.498, 15.722], [1.288, 3.871, 16.05], [-5.208, 5.452, 15.848], [-2.044, 6.922, 16.219], [4.787, 3.192, 16.638], [1.652, 1.513, 16.827], [-3.069, 4.745, 17.269], [0.123, 6.035, 17.55], [2.82, 4.966, 17.718], [-0.568, 3.14, 17.712], [-5.484, 5.635, 18.485], [-2.246, 7.328, 18.683], [4.573, 3.537, 19.17], [1.433, 1.78, 19.313], [1.765, 6.66, 19.34], [-1.446, 4.948, 19.26], [-2.191, 2.577, 20.25], [0.952, 4.289, 19.867], [-0.462, 8.232, 20.965], [-3.737, 6.017, 20.772], [0.262, 1.797, 21.586], [3.0, 2.822, 21.089]]}, "structure_relaxed_in_r2scan": {"lattice_angstrom": [[6.157, 3.079, 0.0], [-6.157, 6.157, 0.0], [-0.304, -0.314, 36.462]], "species": ["Pd", "Pd", "As", "As", "As", "As", "Pd", "Pd", "Pd", "Pd", "Pd", "Pd", "Si", "Si", "Si", "Si", "Si", "Si", "C", "C", "C", "C", "C", "C", "Si", "Si", "Si", "Si", "Si", "Si", "C", "C", "C", "C", "C", "C", "Si", "Si", "Si", "Si", "Si", "Si", "C", "C", "C", "C", "C", "C", "Si", "Si", "Si", "Si", "Si", "Si", "C", "C", "C", "C", "C", "C", "Si", "Si", "Si", "Si", "Si", "Si", "C", "C", "C", "C", "C", "C", "Si", "Si", "Si", "Si", "Si", "Si", "C", "C", "C", "C", "C", "C", "Si", "Si", "Si", "Si", "Si", "Si", "C", "C", "C", "C", "C", "C", "Si", "Si", "Si", "Si", "Si", "Si", "C", "C", "C", "C", "C", "C", "Si", "Si", "Si", "Si", "Si", "Si", "C", "C", "C", "C", "C", "C", "Si", "Si", "Si", "Si", "Si", "Si", "Pd", "Pd", "Pd", "Pd", "Pd", "Pd", "As", "As", "As", "As", "Pd", "Pd", "Pd", "Pd", "Pd", "Pd", "Pd", "Pd", "As", "As", "As", "As", "Pd", "Pd", "Pd", "Pd", "Pd", "Pd", "Pd", "Pd", "As", "As", "As", "As", "Pd", "Pd", "Pd", "Pd", "Pd", "Pd"], "cartesian_positions_angstrom": [[-0.885, 5.168, -14.744], [1.962, 6.754, -14.609], [1.532, 4.349, -14.136], [-1.738, 7.379, -14.141], [-1.621, 2.998, -13.651], [-4.701, 6.194, -13.47], [-0.023, 1.636, -12.187], [-0.02, 7.585, -12.231], [-2.988, 4.68, -12.208], [0.041, 4.588, -12.136], [3.015, 4.654, -12.172], [3.077, 1.601, -12.121], [-4.596, 4.612, -10.4], [-1.537, 7.711, -10.354], [-1.561, 1.543, -10.351], [-1.506, 4.636, -10.338], [1.538, 4.617, -10.312], [1.518, 1.568, -10.337], [4.625, 3.085, -9.254], [-4.621, 6.156, -9.28], [1.547, 6.174, -9.254], [-1.535, 6.175, -9.25], [-1.541, 3.088, -9.249], [1.532, 3.085, -9.223], [3.081, 3.08, -8.162], [-3.081, 6.164, -8.178], [0.006, 6.171, -8.167], [-3.076, 3.089, -8.166], [0.005, 9.239, -8.173], [-0.007, 3.085, -8.156], [-3.079, 7.697, -7.077], [3.08, 4.624, -7.077], [-3.078, 4.627, -7.077], [0.001, 1.54, -7.075], [0.002, 7.705, -7.075], [-0.0, 4.629, -7.074], [1.54, 1.542, -5.987], [-1.539, 1.541, -5.988], [1.54, 4.622, -5.989], [-1.539, 7.699, -5.989], [-1.539, 4.626, -5.988], [1.54, 7.702, -5.988], [-1.539, 3.082, -4.9], [-1.539, 6.161, -4.896], [-4.617, 6.16, -4.897], [1.539, 3.082, -4.898], [1.54, 6.161, -4.898], [4.617, 3.08, -4.898], [0.0, 9.236, -3.81], [0.0, 3.079, -3.81], [3.079, 6.157, -3.81], [-3.079, 6.157, -3.81], [3.079, 3.079, -3.81], [0.0, 6.157, -3.81], [0.0, 1.539, -2.721], [0.0, 4.618, -2.721], [-3.079, 4.618, -2.721], [3.079, 1.539, -2.721], [3.079, 4.618, -2.721], [0.0, 7.696, -2.721], [1.539, 7.696, -1.633], [1.539, 1.539, -1.633], [4.618, 4.618, -1.633], [-1.539, 4.618, -1.633], [-1.539, 7.696, -1.633], [1.539, 4.618, -1.633], [-4.618, 6.157, -0.544], [1.539, 3.079, -0.544], [-1.539, 3.079, -0.544], [-1.539, 6.157, -0.544], [4.618, 3.079, -0.544], [1.539, 6.157, -0.544], [3.079, 6.157, 0.544], [-3.079, 6.157, 0.544], [0.0, 9.236, 0.544], [0.0, 3.079, 0.544], [0.0, 6.157, 0.544], [3.079, 3.079, 0.544], [-3.079, 4.618, 1.633], [3.079, 1.539, 1.633], [0.0, 1.539, 1.633], [0.0, 4.618, 1.633], [0.0, 7.696, 1.633], [3.079, 4.618, 1.633], [4.618, 4.618, 2.721], [-1.539, 4.618, 2.721], [1.539, 7.696, 2.721], [1.539, 1.539, 2.721], [1.539, 4.618, 2.721], [-1.539, 7.696, 2.721], [-1.539, 3.079, 3.81], [-1.539, 6.157, 3.81], [-4.618, 6.157, 3.81], [1.539, 3.079, 3.81], [1.539, 6.157, 3.81], [4.618, 3.079, 3.81], [0.001, 9.238, 4.897], [0.001, 3.078, 4.897], [3.075, 6.159, 4.901], [-3.081, 6.161, 4.898], [3.076, 3.081, 4.898], [0.002, 6.159, 4.901], [3.074, 4.617, 5.991], [-3.086, 4.625, 5.99], [0.001, 4.614, 5.989], [3.071, 1.543, 5.986], [0.003, 1.54, 5.986], [0.002, 7.704, 5.991], [-1.542, 4.622, 7.07], [1.537, 4.618, 7.086], [-1.545, 7.701, 7.067], [4.62, 4.623, 7.07], [1.535, 1.542, 7.084], [-4.621, 4.626, 7.09], [1.536, 6.16, 8.158], [-1.542, 6.168, 8.147], [-1.543, 3.079, 8.15], [1.531, 3.065, 8.189], [4.613, 3.084, 8.155], [-4.624, 6.181, 8.195], [-0.023, 3.136, 9.271], [-0.005, 6.185, 9.254], [3.079, 6.138, 9.254], [-3.067, 6.125, 9.26], [3.083, 3.106, 9.261], [-0.02, -0.028, 9.282], [-0.074, 4.68, 11.053], [-2.61, 7.711, 11.033], [2.904, 4.571, 11.076], [0.161, 7.702, 11.065], [-0.496, 1.568, 11.03], [-3.029, 4.594, 11.034], [1.502, 1.676, 12.348], [4.34, 3.406, 12.921], [1.582, 6.244, 12.619], [-1.59, 5.477, 12.92], [-1.998, 2.981, 13.272], [1.025, 3.842, 13.481], [-0.568, 7.572, 13.886], [-4.078, 5.671, 13.435], [0.008, 1.199, 14.398], [2.941, 2.153, 14.537], [1.764, 6.245, 15.127], [-0.923, 4.882, 15.223], [-1.936, 2.597, 15.737], [1.364, 3.801, 16.032], [-5.222, 5.41, 15.865], [-1.998, 6.887, 16.188], [4.78, 3.174, 16.608], [1.675, 1.408, 16.815], [-3.014, 4.694, 17.285], [0.181, 5.959, 17.577], [2.84, 4.939, 17.715], [-0.503, 3.072, 17.691], [-5.483, 5.555, 18.54], [-2.195, 7.246, 18.648], [4.6, 3.481, 19.162], [1.467, 1.732, 19.275], [1.81, 6.587, 19.364], [-1.401, 4.898, 19.252], [-2.124, 2.556, 20.21], [0.991, 4.209, 19.862], [-0.378, 8.32, 21.104], [-3.709, 5.923, 20.749], [0.317, 1.821, 21.525], [3.05, 2.749, 20.996]]}}, {"contact_face": "(001)", "contact_strains_percent": [6.3, -6.4], "area_angstrom2": 56.9, "formula": "C66As16Pd37Si72", "electron_barrier_eV": 0.89, "hole_barrier_eV": 1.33, "interface_energy_J_per_m2": 0.8, "rough_electron_barriers_at_the_semiconductors_upper_and_lower_faces_from_the_field_in_its_middle_eV": [0.95, 0.84], "k_mesh": [4, 4, 1], "largest_force_eV_per_angstrom": 0.118, "relaxation_settled": true, "thickest_mixed_layer_angstrom": 0.0, "contact_atoms": 53, "contact_atoms_over_3.6_angstrom_from_the_semiconductors": 38, "structure_from_the_learned_potential": {"lattice_angstrom": [[3.079, 6.157, 0.0], [-6.157, 6.157, 0.0], [4.371, -0.167, 41.05]], "species": ["Pd", "Pd", "As", "As", "As", "Pd", "As", "Pd", "Pd", "Pd", "Pd", "Pd", "Pd", "Si", "Si", "Si", "Si", "Si", "Si", "C", "C", "C", "C", "C", "C", "Si", "Si", "Si", "Si", "Si", "Si", "C", "C", "C", "C", "C", "C", "Si", "Si", "Si", "Si", "Si", "Si", "C", "C", "C", "C", "C", "C", "Si", "Si", "Si", "Si", "Si", "Si", "C", "C", "C", "C", "C", "C", "Si", "Si", "Si", "Si", "Si", "Si", "C", "C", "C", "C", "C", "C", "Si", "Si", "Si", "Si", "Si", "Si", "C", "C", "C", "C", "C", "C", "Si", "Si", "Si", "Si", "Si", "Si", "C", "C", "C", "C", "C", "C", "Si", "Si", "Si", "Si", "Si", "Si", "C", "C", "C", "C", "C", "C", "Si", "Si", "Si", "Si", "Si", "Si", "C", "C", "C", "C", "C", "C", "Si", "Si", "Si", "Si", "Si", "Si", "C", "C", "C", "C", "C", "C", "Si", "Si", "Si", "Si", "Si", "Si", "C", "C", "C", "C", "C", "C", "Si", "Si", "Si", "Si", "Si", "Si", "Pd", "Pd", "Pd", "Pd", "Pd", "Pd", "As", "As", "As", "As", "Pd", "Pd", "Pd", "Pd", "Pd", "Pd", "Pd", "Pd", "As", "As", "As", "As", "Pd", "Pd", "Pd", "Pd", "Pd", "Pd", "Pd", "Pd", "As", "As", "As", "As", "Pd", "Pd", "Pd", "Pd", "Pd", "Pd"], "cartesian_positions_angstrom": [[1.586, 4.39, -16.8], [0.197, 1.326, -16.654], [-3.517, 7.802, -16.114], [-2.279, 11.142, -16.305], [0.09, 7.814, -16.081], [-2.882, 4.553, -15.784], [-0.456, 4.536, -15.442], [-4.634, 6.295, -14.314], [-1.493, 6.572, -14.384], [1.525, 5.974, -14.308], [-1.393, 2.587, -14.309], [-4.622, 9.195, -14.31], [-1.672, 9.376, -14.288], [-3.074, 3.079, -12.618], [-3.061, 6.196, -12.57], [-0.015, 6.187, -12.556], [3.08, 6.169, -12.538], [-3.122, 9.242, -12.504], [0.03, 3.045, -12.5], [-3.064, 4.624, -11.494], [0.001, 7.715, -11.451], [-0.018, 4.629, -11.465], [-3.085, 10.787, -11.426], [-3.079, 7.705, -11.417], [0.002, 1.529, -11.4], [-4.606, 4.623, -10.37], [-1.549, 4.625, -10.365], [-1.536, 7.706, -10.349], [1.528, 4.629, -10.352], [-1.547, 1.546, -10.343], [-4.613, 7.693, -10.331], [-1.539, 6.16, -9.268], [-1.533, 9.247, -9.268], [-1.544, 3.091, -9.266], [1.534, 3.088, -9.261], [1.531, 6.162, -9.26], [-4.609, 6.15, -9.26], [-3.077, 9.244, -8.174], [-3.078, 12.313, -8.173], [-3.074, 6.158, -8.168], [-0.004, 6.16, -8.167], [-3.079, 3.086, -8.169], [-0.004, 3.085, -8.169], [-0.002, 1.542, -7.085], [-3.078, 7.702, -7.085], [-0.003, 7.702, -7.082], [-0.002, 4.621, -7.078], [-3.078, 10.778, -7.08], [-3.076, 4.621, -7.077], [-4.618, 7.697, -5.993], [1.539, 4.619, -5.989], [1.538, 7.698, -5.99], [-1.541, 7.7, -5.99], [-4.616, 4.62, -5.989], [-1.539, 4.62, -5.986], [-1.539, 3.08, -4.9], [-1.54, 6.16, -4.9], [-1.54, 9.238, -4.9], [-4.618, 6.158, -4.901], [1.539, 3.078, -4.902], [1.539, 6.159, -4.902], [3.079, 6.157, -3.81], [0.0, 3.079, -3.81], [0.0, 6.157, -3.81], [0.0, 9.236, -3.81], [-3.079, 6.157, -3.81], [-3.079, 9.236, -3.81], [0.0, 1.539, -2.721], [0.0, 4.618, -2.721], [0.0, 7.696, -2.721], [-3.079, 4.618, -2.721], [-3.079, 7.696, -2.721], [-3.079, 10.775, -2.721], [-1.539, 10.775, -1.633], [-4.618, 7.696, -1.633], [1.539, 4.618, -1.633], [1.539, 7.696, -1.633], [-1.539, 4.618, -1.633], [-1.539, 7.696, -1.633], [-4.618, 6.157, -0.544], [1.539, 3.079, -0.544], [1.539, 6.157, -0.544], [-1.539, 3.079, -0.544], [-1.539, 6.157, -0.544], [-1.539, 9.236, -0.544], [0.0, 9.236, 0.544], [-3.079, 6.157, 0.544], [-3.079, 9.236, 0.544], [3.079, 6.157, 0.544], [0.0, 3.079, 0.544], [0.0, 6.157, 0.544], [-3.079, 4.618, 1.633], [-3.079, 7.696, 1.633], [-3.079, 10.775, 1.633], [0.0, 1.539, 1.633], [0.0, 4.618, 1.633], [0.0, 7.696, 1.633], [1.539, 7.696, 2.721], [-1.539, 4.618, 2.721], [-1.539, 7.696, 2.721], [-1.539, 10.775, 2.721], [-4.618, 7.696, 2.721], [1.539, 4.618, 2.721], [-1.539, 3.079, 3.81], [-1.539, 6.157, 3.81], [-1.539, 9.236, 3.81], [-4.618, 6.157, 3.81], [1.539, 3.079, 3.81], [1.539, 6.157, 3.81], [3.079, 6.155, 4.899], [0.0, 3.077, 4.898], [0.0, 6.156, 4.899], [0.001, 9.233, 4.899], [-3.078, 6.154, 4.9], [-3.078, 9.233, 4.899], [0.001, 4.615, 5.987], [-3.08, 10.772, 5.989], [0.001, 7.695, 5.99], [0.001, 1.538, 5.989], [-3.079, 7.694, 5.99], [-3.078, 4.614, 5.991], [-1.536, 4.614, 7.078], [-1.54, 10.77, 7.078], [-1.538, 1.537, 7.079], [1.538, 4.613, 7.079], [-1.538, 7.695, 7.079], [-4.618, 7.694, 7.08], [-1.532, 6.153, 8.167], [1.538, 6.154, 8.169], [-4.622, 6.152, 8.169], [-1.541, 9.233, 8.174], [-1.537, 3.076, 8.173], [1.537, 3.075, 8.176], [-3.074, 6.147, 9.244], [-3.077, 3.076, 9.26], [3.073, 6.149, 9.259], [0.005, 6.156, 9.264], [-0.001, 3.072, 9.268], [-3.081, 9.232, 9.265], [-3.073, 7.68, 10.329], [-3.078, 4.617, 10.339], [-0.001, 7.698, 10.358], [-0.011, 1.524, 10.353], [0.01, 4.617, 10.354], [-3.082, 10.774, 10.362], [-4.607, 7.638, 11.417], [-1.535, 4.648, 11.436], [-1.55, 7.679, 11.454], [-4.615, 4.614, 11.453], [-1.548, 1.542, 11.473], [1.542, 4.618, 11.482], [-4.584, 9.151, 13.162], [-1.486, 9.218, 13.23], [-1.598, 6.174, 13.255], [-1.498, 3.136, 13.206], [1.447, 6.173, 13.278], [-4.599, 6.125, 13.255], [-0.055, 1.527, 14.722], [-3.106, 4.678, 14.847], [1.264, 4.34, 15.214], [-1.808, 7.735, 15.339], [-0.843, 5.404, 15.899], [-2.468, 2.333, 15.73], [-3.076, 9.566, 16.7], [-4.22, 6.848, 16.01], [0.148, 2.899, 16.914], [2.14, 6.177, 16.471], [-2.021, 7.125, 17.78], [-3.283, 4.511, 17.428], [-0.894, 4.94, 18.424], [0.189, 8.246, 18.166], [-4.238, 8.177, 18.535], [-2.379, 11.509, 18.236], [1.49, 4.524, 18.988], [-0.729, 1.178, 18.944], [-3.107, 6.15, 20.129], [-1.745, 9.317, 19.538], [-0.214, 6.68, 20.174], [-1.992, 3.456, 20.078], [-4.136, 8.766, 20.984], [-2.707, 11.681, 20.827], [1.183, 4.913, 21.758], [-0.365, 1.754, 21.302], [-1.932, 7.645, 21.856], [-3.78, 4.306, 21.746], [-1.34, 5.171, 22.31], [0.531, 8.29, 22.507], [-2.747, 9.842, 23.198], [-3.976, 6.622, 22.874], [0.326, 3.032, 23.259], [2.429, 6.385, 23.442]]}, "structure_relaxed_in_r2scan": {"lattice_angstrom": [[3.079, 6.157, 0.0], [-6.157, 6.157, 0.0], [4.517, -0.066, 40.99]], "species": ["Pd", "Pd", "As", "As", "As", "Pd", "As", "Pd", "Pd", "Pd", "Pd", "Pd", "Pd", "Si", "Si", "Si", "Si", "Si", "Si", "C", "C", "C", "C", "C", "C", "Si", "Si", "Si", "Si", "Si", "Si", "C", "C", "C", "C", "C", "C", "Si", "Si", "Si", "Si", "Si", "Si", "C", "C", "C", "C", "C", "C", "Si", "Si", "Si", "Si", "Si", "Si", "C", "C", "C", "C", "C", "C", "Si", "Si", "Si", "Si", "Si", "Si", "C", "C", "C", "C", "C", "C", "Si", "Si", "Si", "Si", "Si", "Si", "C", "C", "C", "C", "C", "C", "Si", "Si", "Si", "Si", "Si", "Si", "C", "C", "C", "C", "C", "C", "Si", "Si", "Si", "Si", "Si", "Si", "C", "C", "C", "C", "C", "C", "Si", "Si", "Si", "Si", "Si", "Si", "C", "C", "C", "C", "C", "C", "Si", "Si", "Si", "Si", "Si", "Si", "C", "C", "C", "C", "C", "C", "Si", "Si", "Si", "Si", "Si", "Si", "C", "C", "C", "C", "C", "C", "Si", "Si", "Si", "Si", "Si", "Si", "Pd", "Pd", "Pd", "Pd", "Pd", "Pd", "As", "As", "As", "As", "Pd", "Pd", "Pd", "Pd", "Pd", "Pd", "Pd", "Pd", "As", "As", "As", "As", "Pd", "Pd", "Pd", "Pd", "Pd", "Pd", "Pd", "Pd", "As", "As", "As", "As", "Pd", "Pd", "Pd", "Pd", "Pd", "Pd"], "cartesian_positions_angstrom": [[1.491, 4.456, -16.764], [0.036, 1.292, -16.588], [-3.532, 7.8, -16.135], [-2.369, 11.133, -16.218], [0.1, 7.77, -16.005], [-2.941, 4.573, -15.851], [-0.544, 4.521, -15.414], [-4.598, 6.382, -14.326], [-1.513, 6.512, -14.359], [1.545, 5.97, -14.308], [-1.393, 2.577, -14.277], [-4.61, 9.261, -14.326], [-1.672, 9.311, -14.359], [-3.112, 3.074, -12.593], [-3.077, 6.173, -12.53], [0.012, 6.18, -12.535], [3.094, 6.167, -12.527], [-3.1, 9.233, -12.508], [0.067, 3.052, -12.484], [-3.066, 4.61, -11.475], [0.003, 7.711, -11.44], [-0.008, 4.625, -11.45], [-3.076, 10.78, -11.427], [-3.075, 7.698, -11.412], [0.008, 1.528, -11.397], [-4.609, 4.615, -10.36], [-1.543, 4.617, -10.358], [-1.534, 7.7, -10.342], [1.541, 4.627, -10.349], [-1.54, 1.546, -10.342], [-4.609, 7.69, -10.325], [-1.538, 6.154, -9.261], [-1.531, 9.24, -9.258], [-1.54, 3.086, -9.258], [1.539, 3.086, -9.256], [1.536, 6.161, -9.256], [-4.608, 6.147, -9.253], [-3.075, 9.241, -8.169], [-3.076, 12.312, -8.169], [-3.073, 6.155, -8.165], [-0.001, 6.156, -8.167], [-3.076, 3.082, -8.166], [-0.0, 3.083, -8.168], [0.002, 1.54, -7.083], [-3.077, 7.699, -7.081], [0.001, 7.697, -7.08], [0.0, 4.619, -7.076], [-3.077, 10.776, -7.078], [-3.076, 4.618, -7.074], [-4.617, 7.698, -5.99], [1.54, 4.618, -5.988], [1.541, 7.696, -5.99], [-1.539, 7.697, -5.989], [-4.616, 4.619, -5.987], [-1.538, 4.618, -5.986], [-1.538, 3.078, -4.9], [-1.539, 6.158, -4.899], [-1.539, 9.236, -4.899], [-4.617, 6.158, -4.9], [1.54, 3.079, -4.9], [1.54, 6.157, -4.9], [3.079, 6.157, -3.81], [0.0, 3.079, -3.81], [0.0, 6.157, -3.81], [0.0, 9.236, -3.81], [-3.079, 6.157, -3.81], [-3.079, 9.236, -3.81], [0.0, 1.539, -2.721], [0.0, 4.618, -2.721], [0.0, 7.696, -2.721], [-3.079, 4.618, -2.721], [-3.079, 7.696, -2.721], [-3.079, 10.775, -2.721], [-1.539, 10.775, -1.633], [-4.618, 7.696, -1.633], [1.539, 4.618, -1.633], [1.539, 7.696, -1.633], [-1.539, 4.618, -1.633], [-1.539, 7.696, -1.633], [-4.618, 6.157, -0.544], [1.539, 3.079, -0.544], [1.539, 6.157, -0.544], [-1.539, 3.079, -0.544], [-1.539, 6.157, -0.544], [-1.539, 9.236, -0.544], [0.0, 9.236, 0.544], [-3.079, 6.157, 0.544], [-3.079, 9.236, 0.544], [3.079, 6.157, 0.544], [0.0, 3.079, 0.544], [0.0, 6.157, 0.544], [-3.079, 4.618, 1.633], [-3.079, 7.696, 1.633], [-3.079, 10.775, 1.633], [0.0, 1.539, 1.633], [0.0, 4.618, 1.633], [0.0, 7.696, 1.633], [1.539, 7.696, 2.721], [-1.539, 4.618, 2.721], [-1.539, 7.696, 2.721], [-1.539, 10.775, 2.721], [-4.618, 7.696, 2.721], [1.539, 4.618, 2.721], [-1.539, 3.079, 3.81], [-1.539, 6.157, 3.81], [-1.539, 9.236, 3.81], [-4.618, 6.157, 3.81], [1.539, 3.079, 3.81], [1.539, 6.157, 3.81], [3.079, 6.156, 4.902], [0.001, 3.078, 4.9], [0.001, 6.156, 4.901], [0.001, 9.236, 4.901], [-3.078, 6.156, 4.902], [-3.078, 9.235, 4.9], [0.003, 4.616, 5.988], [-3.078, 10.772, 5.99], [0.003, 7.696, 5.99], [0.002, 1.54, 5.989], [-3.076, 7.696, 5.99], [-3.076, 4.616, 5.992], [-1.532, 4.614, 7.08], [-1.538, 10.772, 7.081], [-1.534, 1.538, 7.08], [1.54, 4.615, 7.082], [-1.536, 7.696, 7.08], [-4.616, 7.696, 7.08], [-1.528, 6.154, 8.164], [1.546, 6.156, 8.167], [-4.617, 6.156, 8.166], [-1.534, 9.233, 8.172], [-1.531, 3.075, 8.173], [1.539, 3.075, 8.174], [-3.071, 6.148, 9.245], [-3.07, 3.079, 9.263], [3.081, 6.157, 9.262], [0.011, 6.16, 9.257], [0.003, 3.072, 9.276], [-3.077, 9.232, 9.259], [-3.068, 7.682, 10.322], [-3.073, 4.617, 10.339], [0.011, 7.698, 10.353], [-0.005, 1.525, 10.369], [0.013, 4.625, 10.345], [-3.073, 10.776, 10.35], [-4.595, 7.638, 11.423], [-1.528, 4.667, 11.434], [-1.541, 7.685, 11.425], [-4.613, 4.6, 11.445], [-1.547, 1.536, 11.488], [1.549, 4.625, 11.448], [-4.514, 9.197, 13.179], [-1.435, 9.188, 13.296], [-1.606, 6.218, 13.265], [-1.453, 3.148, 13.244], [1.423, 6.112, 13.367], [-4.554, 6.099, 13.284], [-0.018, 1.485, 14.507], [-3.126, 4.682, 14.863], [1.181, 4.287, 15.198], [-1.906, 7.718, 15.286], [-0.872, 5.415, 15.879], [-2.531, 2.344, 15.698], [-3.174, 9.572, 16.681], [-4.288, 6.848, 16.019], [0.044, 2.912, 16.961], [2.104, 6.2, 16.301], [-2.073, 7.132, 17.698], [-3.317, 4.547, 17.454], [-0.924, 4.949, 18.396], [0.11, 8.286, 18.116], [-4.233, 8.186, 18.603], [-2.449, 11.537, 18.14], [1.426, 4.532, 18.992], [-0.851, 1.131, 18.874], [-3.114, 6.245, 20.106], [-1.877, 9.317, 19.438], [-0.266, 6.671, 20.15], [-2.07, 3.467, 20.03], [-4.152, 8.836, 21.069], [-2.69, 11.685, 20.757], [1.122, 4.939, 21.643], [-0.368, 1.773, 21.253], [-1.896, 7.654, 21.882], [-3.762, 4.37, 21.695], [-1.304, 5.146, 22.31], [0.535, 8.392, 22.5], [-2.635, 9.905, 23.164], [-4.015, 6.695, 22.839], [0.24, 2.956, 23.362], [2.387, 6.387, 23.271]]}}, {"contact_face": "(021)", "contact_strains_percent": [4.1, 0.5], "area_angstrom2": 75.8, "formula": "C72As22Pd48Si80", "electron_barrier_eV": 0.72, "hole_barrier_eV": 1.5, "interface_energy_J_per_m2": 0.93, "k_mesh": [4, 2, 1], "largest_force_eV_per_angstrom": 0.054, "relaxation_settled": true, "thickest_mixed_layer_angstrom": 0.0, "contact_atoms": 70, "contact_atoms_over_3.6_angstrom_from_the_semiconductors": 52, "structure_from_the_learned_potential": {"lattice_angstrom": [[6.157, 3.079, 0.0], [-6.157, 9.236, 0.0], [0.571, -6.243, 36.53]], "species": ["Pd", "Pd", "Pd", "Pd", "As", "As", "Pd", "As", "As", "Pd", "Pd", "Pd", "Pd", "Pd", "Pd", "Pd", "Pd", "Si", "Si", "Si", "Si", "Si", "Si", "Si", "Si", "C", "C", "C", "C", "C", "C", "C", "C", "Si", "Si", "Si", "Si", "Si", "Si", "Si", "Si", "C", "C", "C", "C", "C", "C", "C", "C", "Si", "Si", "Si", "Si", "Si", "Si", "Si", "Si", "C", "C", "C", "C", "C", "C", "C", "C", "Si", "Si", "Si", "Si", "Si", "Si", "Si", "Si", "C", "C", "C", "C", "C", "C", "C", "C", "Si", "Si", "Si", "Si", "Si", "Si", "Si", "Si", "C", "C", "C", "C", "C", "C", "C", "C", "Si", "Si", "Si", "Si", "Si", "Si", "Si", "Si", "C", "C", "C", "C", "C", "C", "C", "C", "Si", "Si", "Si", "Si", "Si", "Si", "Si", "Si", "C", "C", "C", "C", "C", "C", "C", "C", "Si", "Si", "Si", "Si", "Si", "Si", "Si", "Si", "C", "C", "C", "C", "C", "C", "C", "C", "Si", "Si", "Si", "Si", "Si", "Si", "Si", "Si", "C", "C", "C", "C", "C", "C", "C", "C", "Si", "Si", "Si", "Si", "Si", "Si", "Si", "Si", "Pd", "As", "Pd", "Pd", "Pd", "Pd", "Pd", "Pd", "As", "As", "Pd", "Pd", "As", "Pd", "As", "Pd", "As", "Pd", "Pd", "Pd", "Pd", "As", "As", "Pd", "Pd", "Pd", "Pd", "As", "As", "Pd", "Pd", "Pd", "Pd", "As", "As", "Pd", "Pd", "Pd", "Pd", "As", "As", "Pd", "Pd", "Pd", "Pd", "As", "As", "Pd", "Pd", "Pd", "Pd", "As", "As"], "cartesian_positions_angstrom": [[2.661, 3.63, -15.29], [-0.527, 2.058, -14.945], [-4.49, 8.228, -14.52], [-1.69, 9.684, -14.323], [1.731, 1.428, -14.161], [4.605, 3.142, -13.79], [1.51, 6.042, -13.961], [0.566, 9.272, -13.489], [-2.134, 6.086, -13.089], [-2.979, 8.146, -12.132], [-0.014, 11.184, -12.143], [-0.052, 4.548, -12.152], [3.063, 4.472, -12.126], [-0.024, 1.693, -12.119], [-0.038, 7.36, -12.172], [3.08, 1.657, -12.077], [3.118, 7.208, -12.036], [1.496, 7.656, -10.393], [-4.611, 7.755, -10.413], [1.515, 4.61, -10.383], [1.524, 1.568, -10.353], [4.612, 4.621, -10.354], [-1.516, 7.721, -10.357], [-1.513, 4.564, -10.336], [-1.531, 10.807, -10.34], [1.548, 9.246, -9.341], [-1.555, 6.149, -9.294], [1.523, 6.144, -9.257], [-4.615, 9.258, -9.255], [-1.513, 9.252, -9.261], [1.535, 3.093, -9.242], [-1.545, 3.06, -9.222], [4.621, 3.098, -9.231], [-3.089, 6.156, -8.201], [0.023, 9.244, -8.19], [-0.013, 6.154, -8.176], [-3.072, 9.248, -8.176], [3.062, 6.153, -8.16], [0.008, 0.012, -8.159], [3.076, 3.089, -8.158], [0.001, 3.078, -8.151], [-3.078, 7.695, -7.103], [0.001, 7.702, -7.099], [0.012, 10.775, -7.089], [3.066, 7.705, -7.092], [-0.01, 4.623, -7.077], [-3.074, 10.779, -7.079], [3.071, 4.623, -7.068], [0.004, 1.543, -7.066], [-1.539, 7.699, -6.0], [-1.532, 10.774, -5.992], [-1.549, 4.624, -5.991], [-4.611, 7.697, -5.994], [1.534, 7.7, -5.992], [1.532, 4.622, -5.983], [4.616, 4.62, -5.982], [1.544, 1.539, -5.983], [4.619, 3.077, -4.9], [-1.542, 3.083, -4.9], [1.537, 6.162, -4.9], [1.539, 9.238, -4.903], [-4.615, 9.234, -4.9], [1.539, 3.08, -4.898], [-1.541, 6.162, -4.904], [-1.539, 9.235, -4.905], [0.0, 9.236, -3.81], [0.0, 0.0, -3.81], [3.079, 3.079, -3.81], [3.079, 6.157, -3.81], [-3.079, 6.157, -3.81], [-3.079, 9.236, -3.81], [0.0, 3.079, -3.81], [0.0, 6.157, -3.81], [0.0, 10.775, -2.721], [0.0, 1.539, -2.721], [3.079, 4.618, -2.721], [3.079, 7.696, -2.721], [-3.079, 7.696, -2.721], [3.079, 1.539, -2.721], [0.0, 4.618, -2.721], [0.0, 7.696, -2.721], [1.539, 7.696, -1.633], [-4.618, 7.696, -1.633], [-1.539, 10.775, -1.633], [4.618, 4.618, -1.633], [-1.539, 4.618, -1.633], [-1.539, 7.696, -1.633], [1.539, 1.539, -1.633], [1.539, 4.618, -1.633], [1.539, 9.236, -0.544], [-4.618, 9.236, -0.544], [4.618, 3.079, -0.544], [-1.539, 3.079, -0.544], [-1.539, 6.157, -0.544], [-1.539, 9.236, -0.544], [1.539, 3.079, -0.544], [1.539, 6.157, -0.544], [3.079, 6.157, 0.544], [-3.079, 6.157, 0.544], [0.0, 9.236, 0.544], [0.0, 0.0, 0.544], [0.0, 3.079, 0.544], [0.0, 6.157, 0.544], [-3.079, 9.236, 0.544], [3.079, 3.079, 0.544], [3.079, 7.696, 1.633], [-3.079, 7.696, 1.633], [0.0, 10.775, 1.633], [0.0, 1.539, 1.633], [0.0, 4.618, 1.633], [0.0, 7.696, 1.633], [3.079, 1.539, 1.633], [3.079, 4.618, 1.633], [4.618, 4.618, 2.721], [-1.539, 4.618, 2.721], [1.539, 7.696, 2.721], [-4.618, 7.696, 2.721], [1.539, 1.539, 2.721], [1.539, 4.618, 2.721], [-1.539, 7.696, 2.721], [-1.539, 10.775, 2.721], [-1.539, 3.079, 3.81], [-1.539, 6.157, 3.81], [1.539, 9.236, 3.81], [-4.618, 9.236, 3.81], [1.539, 3.079, 3.81], [1.539, 6.157, 3.81], [-1.539, 9.236, 3.81], [4.618, 3.079, 3.81], [0.001, -0.001, 4.894], [-0.001, 3.077, 4.896], [3.076, 6.157, 4.901], [-3.078, 6.158, 4.903], [-3.075, 9.233, 4.897], [3.079, 3.074, 4.895], [0.0, 6.155, 4.899], [0.002, 9.234, 4.899], [-0.0, 1.537, 5.984], [-3.079, 10.769, 5.989], [0.007, 10.776, 5.99], [3.072, 4.611, 5.989], [-0.003, 4.614, 5.992], [-0.005, 7.694, 5.995], [3.071, 7.698, 5.999], [-3.064, 7.7, 6.001], [4.615, 4.611, 7.066], [-1.536, 10.769, 7.069], [-1.543, 4.621, 7.078], [-4.605, 7.713, 7.078], [1.526, 7.695, 7.085], [1.538, 1.532, 7.075], [1.536, 4.595, 7.082], [-1.526, 7.694, 7.106], [4.618, 3.068, 8.14], [-1.542, 3.079, 8.144], [1.544, 9.247, 8.152], [1.517, 6.14, 8.162], [-4.604, 9.254, 8.188], [-1.535, 6.153, 8.209], [-1.522, 9.237, 8.194], [1.532, 3.049, 8.188], [3.072, 6.157, 9.22], [0.032, 9.406, 9.25], [-0.013, 0.016, 9.258], [3.097, 3.028, 9.269], [-3.1, 6.193, 9.287], [0.005, 5.963, 9.289], [-0.024, 3.033, 9.281], [-3.058, 9.252, 9.311], [2.948, 4.62, 10.928], [0.368, 7.719, 10.954], [-3.251, 7.714, 11.026], [2.949, 7.661, 10.998], [-0.434, 1.493, 11.07], [0.034, 10.865, 11.066], [-0.08, 4.482, 11.121], [-2.718, 10.784, 11.123], [1.463, 0.992, 12.534], [-1.709, 3.134, 12.612], [-1.224, 8.504, 12.707], [1.505, 9.192, 12.924], [1.724, 4.379, 13.027], [-1.896, 5.62, 13.263], [-3.657, 8.248, 13.557], [0.72, 6.52, 13.384], [-1.176, 10.943, 13.391], [-0.576, 1.01, 14.001], [2.71, 2.483, 14.15], [3.186, 5.613, 14.713], [-0.106, 3.77, 14.512], [1.9, 8.005, 15.046], [-1.243, 6.993, 15.24], [0.596, 10.782, 15.107], [-2.138, 9.406, 15.222], [-2.114, 4.853, 16.19], [0.781, 5.863, 16.218], [-0.926, 2.154, 16.294], [1.92, 3.599, 16.389], [1.403, 0.96, 16.304], [4.434, 2.777, 16.439], [-3.257, 7.369, 16.98], [0.176, 8.527, 16.766], [0.496, 11.074, 17.584], [-2.578, 9.765, 17.667], [3.187, 5.378, 17.717], [-0.291, 3.9, 18.033], [-0.365, 1.114, 18.57], [2.374, 2.569, 18.656], [-2.238, 5.659, 18.604], [0.948, 6.796, 18.568], [1.372, 9.244, 19.19], [-1.377, 8.002, 19.073], [-1.093, 10.882, 19.56], [-4.176, 9.007, 19.574], [3.664, 4.354, 20.016], [0.418, 2.92, 20.194], [3.045, 6.965, 20.063], [-0.302, 5.518, 20.35], [-0.438, 0.739, 21.405], [3.024, 2.352, 21.499], [0.737, 10.525, 21.392], [-2.18, 9.236, 21.162]]}, "structure_relaxed_in_r2scan": {"lattice_angstrom": [[6.157, 3.079, 0.0], [-6.157, 9.236, 0.0], [0.635, -6.324, 36.505]], "species": ["Pd", "Pd", "Pd", "Pd", "As", "As", "Pd", "As", "As", "Pd", "Pd", "Pd", "Pd", "Pd", "Pd", "Pd", "Pd", "Si", "Si", "Si", "Si", "Si", "Si", "Si", "Si", "C", "C", "C", "C", "C", "C", "C", "C", "Si", "Si", "Si", "Si", "Si", "Si", "Si", "Si", "C", "C", "C", "C", "C", "C", "C", "C", "Si", "Si", "Si", "Si", "Si", "Si", "Si", "Si", "C", "C", "C", "C", "C", "C", "C", "C", "Si", "Si", "Si", "Si", "Si", "Si", "Si", "Si", "C", "C", "C", "C", "C", "C", "C", "C", "Si", "Si", "Si", "Si", "Si", "Si", "Si", "Si", "C", "C", "C", "C", "C", "C", "C", "C", "Si", "Si", "Si", "Si", "Si", "Si", "Si", "Si", "C", "C", "C", "C", "C", "C", "C", "C", "Si", "Si", "Si", "Si", "Si", "Si", "Si", "Si", "C", "C", "C", "C", "C", "C", "C", "C", "Si", "Si", "Si", "Si", "Si", "Si", "Si", "Si", "C", "C", "C", "C", "C", "C", "C", "C", "Si", "Si", "Si", "Si", "Si", "Si", "Si", "Si", "C", "C", "C", "C", "C", "C", "C", "C", "Si", "Si", "Si", "Si", "Si", "Si", "Si", "Si", "Pd", "As", "Pd", "Pd", "Pd", "Pd", "Pd", "Pd", "As", "As", "Pd", "Pd", "As", "Pd", "As", "Pd", "As", "Pd", "Pd", "Pd", "Pd", "As", "As", "Pd", "Pd", "Pd", "Pd", "As", "As", "Pd", "Pd", "Pd", "Pd", "As", "As", "Pd", "Pd", "Pd", "Pd", "As", "As", "Pd", "Pd", "Pd", "Pd", "As", "As", "Pd", "Pd", "Pd", "Pd", "As", "As"], "cartesian_positions_angstrom": [[2.59, 3.637, -15.205], [-0.469, 2.039, -14.931], [-4.548, 8.224, -14.575], [-1.812, 9.738, -14.394], [1.759, 1.405, -14.121], [4.594, 3.144, -13.773], [1.481, 6.14, -14.0], [0.477, 9.216, -13.595], [-2.111, 6.113, -13.005], [-3.028, 8.146, -12.11], [-0.016, 11.122, -12.171], [-0.049, 4.536, -12.214], [3.045, 4.492, -12.158], [-0.006, 1.67, -12.148], [-0.001, 7.381, -12.135], [3.094, 1.642, -12.055], [3.135, 7.216, -12.047], [1.521, 7.663, -10.358], [-4.648, 7.734, -10.386], [1.508, 4.611, -10.384], [1.516, 1.554, -10.34], [4.628, 4.622, -10.368], [-1.523, 7.72, -10.34], [-1.47, 4.568, -10.331], [-1.528, 10.787, -10.318], [1.55, 9.239, -9.311], [-1.547, 6.148, -9.284], [1.531, 6.141, -9.248], [-4.621, 9.244, -9.24], [-1.516, 9.24, -9.241], [1.536, 3.092, -9.24], [-1.539, 3.058, -9.226], [4.623, 3.094, -9.234], [-3.083, 6.153, -8.19], [0.019, 9.237, -8.173], [-0.003, 6.155, -8.169], [-3.077, 9.239, -8.17], [3.071, 6.149, -8.162], [0.002, 0.006, -8.154], [3.077, 3.087, -8.162], [0.006, 3.074, -8.15], [-3.076, 7.691, -7.091], [0.004, 7.697, -7.084], [0.008, 10.771, -7.078], [3.072, 7.699, -7.086], [-0.007, 4.621, -7.074], [-3.075, 10.776, -7.077], [3.076, 4.619, -7.066], [0.005, 1.539, -7.062], [-1.538, 7.697, -5.994], [-1.536, 10.772, -5.99], [-1.546, 4.62, -5.989], [-4.612, 7.695, -5.99], [1.54, 7.696, -5.989], [1.536, 4.62, -5.984], [4.618, 4.618, -5.982], [1.545, 1.538, -5.983], [4.619, 3.076, -4.898], [-1.541, 3.081, -4.898], [1.539, 6.159, -4.898], [1.54, 9.235, -4.9], [-4.615, 9.233, -4.898], [1.54, 3.079, -4.897], [-1.54, 6.159, -4.901], [-1.539, 9.234, -4.9], [0.0, 9.236, -3.81], [0.0, 0.0, -3.81], [3.079, 3.079, -3.81], [3.079, 6.157, -3.81], [-3.079, 6.157, -3.81], [-3.079, 9.236, -3.81], [0.0, 3.079, -3.81], [0.0, 6.157, -3.81], [0.0, 10.775, -2.721], [0.0, 1.539, -2.721], [3.079, 4.618, -2.721], [3.079, 7.696, -2.721], [-3.079, 7.696, -2.721], [3.079, 1.539, -2.721], [0.0, 4.618, -2.721], [0.0, 7.696, -2.721], [1.539, 7.696, -1.633], [-4.618, 7.696, -1.633], [-1.539, 10.775, -1.633], [4.618, 4.618, -1.633], [-1.539, 4.618, -1.633], [-1.539, 7.696, -1.633], [1.539, 1.539, -1.633], [1.539, 4.618, -1.633], [1.539, 9.236, -0.544], [-4.618, 9.236, -0.544], [4.618, 3.079, -0.544], [-1.539, 3.079, -0.544], [-1.539, 6.157, -0.544], [-1.539, 9.236, -0.544], [1.539, 3.079, -0.544], [1.539, 6.157, -0.544], [3.079, 6.157, 0.544], [-3.079, 6.157, 0.544], [0.0, 9.236, 0.544], [0.0, 0.0, 0.544], [0.0, 3.079, 0.544], [0.0, 6.157, 0.544], [-3.079, 9.236, 0.544], [3.079, 3.079, 0.544], [3.079, 7.696, 1.633], [-3.079, 7.696, 1.633], [0.0, 10.775, 1.633], [0.0, 1.539, 1.633], [0.0, 4.618, 1.633], [0.0, 7.696, 1.633], [3.079, 1.539, 1.633], [3.079, 4.618, 1.633], [4.618, 4.618, 2.721], [-1.539, 4.618, 2.721], [1.539, 7.696, 2.721], [-4.618, 7.696, 2.721], [1.539, 1.539, 2.721], [1.539, 4.618, 2.721], [-1.539, 7.696, 2.721], [-1.539, 10.775, 2.721], [-1.539, 3.079, 3.81], [-1.539, 6.157, 3.81], [1.539, 9.236, 3.81], [-4.618, 9.236, 3.81], [1.539, 3.079, 3.81], [1.539, 6.157, 3.81], [-1.539, 9.236, 3.81], [4.618, 3.079, 3.81], [-0.001, -0.001, 4.897], [-0.003, 3.076, 4.897], [3.074, 6.156, 4.901], [-3.08, 6.156, 4.905], [-3.076, 9.232, 4.898], [3.077, 3.077, 4.896], [-0.002, 6.154, 4.901], [-0.0, 9.234, 4.9], [-0.004, 1.538, 5.984], [-3.083, 10.769, 5.979], [0.006, 10.775, 5.986], [3.068, 4.614, 5.988], [-0.011, 4.613, 5.989], [-0.01, 7.691, 5.994], [3.065, 7.694, 5.998], [-3.066, 7.697, 5.999], [4.61, 4.614, 7.072], [-1.544, 10.773, 7.06], [-1.553, 4.614, 7.082], [-4.607, 7.708, 7.077], [1.516, 7.694, 7.087], [1.536, 1.533, 7.071], [1.527, 4.595, 7.077], [-1.53, 7.689, 7.107], [4.611, 3.066, 8.13], [-1.548, 3.08, 8.161], [1.538, 9.244, 8.152], [1.502, 6.138, 8.16], [-4.608, 9.254, 8.176], [-1.552, 6.141, 8.212], [-1.534, 9.241, 8.18], [1.528, 3.048, 8.173], [3.052, 6.134, 9.227], [0.018, 9.448, 9.231], [-0.016, 0.002, 9.244], [3.085, 3.058, 9.25], [-3.116, 6.169, 9.306], [-0.012, 5.933, 9.279], [-0.014, 3.036, 9.282], [-3.071, 9.245, 9.291], [3.029, 4.608, 10.964], [0.276, 7.726, 10.927], [-3.217, 7.72, 11.036], [2.781, 7.64, 11.041], [-0.377, 1.475, 11.088], [-0.016, 10.871, 11.091], [0.128, 4.48, 11.16], [-2.736, 10.787, 11.103], [1.494, 1.055, 12.571], [-1.689, 3.265, 12.474], [-1.189, 8.547, 12.717], [1.471, 9.256, 12.961], [1.86, 4.432, 13.07], [-1.893, 5.708, 13.21], [-3.664, 8.291, 13.517], [0.791, 6.558, 13.226], [-1.164, 10.968, 13.396], [-0.606, 1.025, 13.959], [2.746, 2.515, 14.23], [3.28, 5.734, 14.687], [-0.12, 3.78, 14.364], [1.947, 8.012, 15.022], [-1.186, 7.071, 15.204], [0.577, 10.863, 15.136], [-2.171, 9.407, 15.221], [-2.052, 4.96, 16.1], [0.855, 5.881, 16.115], [-0.862, 2.145, 16.227], [1.964, 3.626, 16.446], [1.467, 0.976, 16.356], [4.454, 2.76, 16.507], [-3.294, 7.33, 16.964], [0.223, 8.548, 16.763], [0.551, 11.15, 17.643], [-2.504, 9.749, 17.7], [3.292, 5.412, 17.675], [-0.296, 3.939, 17.915], [-0.306, 1.132, 18.599], [2.405, 2.54, 18.731], [-2.272, 5.671, 18.59], [0.938, 6.775, 18.482], [1.361, 9.257, 19.213], [-1.374, 8.009, 19.104], [-1.03, 10.862, 19.596], [-4.115, 9.014, 19.588], [3.69, 4.33, 19.973], [0.371, 3.035, 20.104], [2.942, 6.926, 20.008], [-0.297, 5.532, 20.262], [-0.421, 0.755, 21.45], [3.165, 2.318, 21.565], [0.757, 10.482, 21.456], [-2.054, 9.186, 21.246]]}}], "notes_on_the_results": {"notes": ["the search could add or remove atoms at the chemical potentials given, as if from a reservoir, and the interface energy includes what that gained; had the two crystals been their only source, with pure elements left over, the same cells would give 1.35 J/m², or less if those elements reacted in turn"]}, "run_times": ["structure search with the learned potential PET-MAD, 5 runs (140 to 224 atoms): 592 to 1,160 s each on 16 vCPUs (AMD EPYC).", "r²SCAN relaxation in our DFT code, 4 runs (140 to 222 atoms): 92 to 571 s each on 16 vCPUs (AMD EPYC, Intel Xeon).", "r²SCAN single point in our DFT code (140 atoms): 554 s on 16 vCPUs (Intel Xeon).", "r²SCAN single point in our DFT code, 3 runs (166 to 222 atoms): 186 to 312 s each on 16 vCPUs (AMD EPYC, Intel Xeon)."]}